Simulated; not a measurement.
{"material": "amorphous SiO₂/largely crystalline HfO₂ with an oxide layer of Bi", "family": "dipole layers between amorphous silica and largely crystalline hafnia", "design": {"dopant": "Bi", "codopant": null, "share": 50}, "added_cations_1e14_per_cm2": {"Bi": 7.26}, "method": "Learned potentials made this structure. NEP89 quenched the two films, and PET-MAD relaxed them, and then, with every mass set to 25 u, melted the middle of the stack at 5000 K, held it at 3200 K for 4.5 ps, cooled it to 1400 K in 9 ps and then to 100 K, and relaxed it. r²SCAN at 500 eV (PAW, Γ point, dipole correction) then relaxed it for up to 12 steps, towards 0.12 eV/Å. Atoms tagged 0 stayed where the potentials put them, and those tagged 2 moved as one body. The undoped stacks' and crystalline oxides' values were calculated beforehand in the DFT code, with the same PAW files. A threshold shift is the vacuum step of a blank, which is the same stack with a layer of HfO₂, less this stack's.", "check_against_measurements": "This method missed its check: for six elements, differences between mean shifts were 0.32 V off, where 0.25 was allowed and predicting no change gives 0.44. That supports a large change's direction, and not its size. The other quantities are unchecked. No measured shift was compared for Bi.", "limits": "There is no silicon channel, gate metal or fixed charge, and the layer was put at the interface by hand. The potentials have no explicit long-range electrostatics. PET-MAD's energies favour large dipoles more than r²SCAN's do, so it probably exaggerates differences between layers. The slab's free faces can set its gap. The melt's height is fixed by an assumed volume for each oxide, which the added thickness mostly repeats.", "note": "This is one small glass. Its step scatters from glass to glass by 0.6 to 1.2 V, depending on the layer, so only the mean of many is a prediction. A state's shares are as the DFT code divides it among the atoms, and another division would give other shares.", "zero_of_the_shifts": "The blank only adds HfO₂ to HfO₂, which should shift nothing, yet its vacuum step lies 0.26 ± 0.05 V from that of the stack with no layer, for an unknown cause. So the zero of these shifts is unsure by about that much, and those from the blank were mostly more negative than the measured ones.", "threshold_shift_of_all_cells_V": {"mean": -0.673, "standard_error": 0.064, "cells": 128, "mean_from_the_stack_with_no_layer": -0.408}, "r2SCAN": {"vacuum_step_hafnia_less_silica_eV": -1.325, "slab_gap_eV": 3.333, "highest_filled_state_shares": {"O": 0.94, "Si": 0.03, "Hf": 0.01, "Bi": 0.02}, "lowest_empty_state_shares": {"O": 0.42, "Si": 0.02, "Hf": 0.02, "Bi": 0.55}, "threshold_shift_V": 0.154, "largest_force_left_eV_per_angstrom": 0.117, "dopants": {"Bi": {"effective_coordination_number": 3.6, "oxygen_bond_angstrom": 2.176, "share_of_its_oxygens_on_Si": 0.61, "share_of_its_oxygens_on_Hf": 0.3}}, "Si_O_Si_bridges": 40, "oxygens_on_one_Si": 17, "O_O_bonds": 0}, "structure_from_the_learned_potentials": {"cell_angstrom": [10.5, 10.5, 29.0], "elements": "O O O O O Si Si O O O O O O O Si O O Si O O O Si Si Si Si O O Si O O O Si O Si O O O O O O O Si O O O Si O Si O O Si Si O O Si O Si O O Si Si O O O Si O Si O O Si O Si Hf Hf Hf Hf Hf O O O O Hf O O Hf O Hf Hf Hf O O O O Hf O Hf O O O O O O O O O O O O O O O Hf Hf O Hf O Hf O O O Hf O Hf O O O O Hf O Hf O Hf Hf Hf O O O O O O O O O Hf O O Bi O O O Bi Bi O O Bi Bi O Bi Bi Bi O O O O", "tags": "11101111001111100001111010001011000001101101100001000001001011000110000121212121212221212211122211122221221121121221221211112211111121221221221111111111111111111111", "positions_angstrom": [[2.761, 6.529, 11.438], [2.636, 9.846, 10.302], [6.335, 8.423, 14.558], [6.349, 4.383, 5.506], [6.803, 9.055, 8.946], [1.978, 5.628, 15.087], [3.102, 4.979, 11.033], [2.285, 4.601, 9.702], [3.03, 7.819, 5.858], [0.044, 4.913, 8.236], [0.318, 0.079, 9.856], [7.568, 9.005, 11.574], [9.025, 2.266, 11.939], [7.411, 5.036, 11.159], [2.302, 7.581, 12.599], [4.617, 9.996, 6.026], [5.6, 1.878, 5.512], [1.66, 4.864, 8.292], [2.139, 3.711, 7.26], [4.667, 2.451, 12.616], [8.176, 0.566, 9.921], [5.258, 1.85, 11.249], [2.555, 9.874, 8.671], [7.954, 4.515, 5.77], [6.089, 5.84, 10.705], [3.749, 8.804, 8.207], [10.024, 2.492, 7.192], [2.183, 3.877, 5.639], [4.308, 2.215, 9.959], [4.959, 3.397, 7.585], [1.209, 8.587, 11.911], [8.233, 2.066, 10.526], [3.728, 3.622, 5.209], [8.817, 10.15, 5.906], [9.662, 0.844, 5.174], [1.021, 2.878, 5.044], [1.15, 9.013, 8.205], [10.27, 1.867, 14.701], [6.362, 6.565, 9.228], [2.187, 6.271, 7.697], [3.293, 4.8, 14.674], [7.67, 8.515, 15.496], [5.723, 0.973, 7.985], [9.231, 8.622, 9.623], [1.785, 0.949, 12.134], [6.803, 7.678, 8.057], [1.872, 5.429, 5.231], [10.202, 9.527, 8.688], [5.679, 7.827, 6.888], [5.793, 6.953, 11.888], [5.149, 3.364, 5.958], [10.038, 2.383, 5.564], [9.385, 9.998, 7.407], [8.171, 4.303, 7.385], [5.798, 0.552, 6.402], [3.086, 0.877, 8.113], [9.48, 3.697, 8.134], [8.848, 3.365, 5.024], [2.409, 4.026, 12.101], [4.233, 8.568, 6.693], [7.886, 9.493, 10.085], [9.01, 3.068, 9.527], [7.244, 10.468, 6.023], [8.555, 5.945, 5.253], [9.135, 7.288, 5.973], [5.444, 0.256, 11.41], [4.432, 1.925, 8.391], [8.223, 7.359, 7.332], [0.26, 7.228, 6.15], [1.817, 6.752, 6.186], [8.934, 8.699, 5.171], [1.053, 10.261, 11.352], [1.015, 1.475, 23.54], [5.33, 4.934, 19.831], [3.609, 3.226, 22.455], [10.23, 8.5, 19.868], [8.858, 6.725, 22.432], [4.001, 3.253, 20.323], [2.493, 4.974, 22.16], [6.701, 4.885, 18.121], [7.738, 4.976, 22.147], [2.906, 3.159, 18.398], [4.98, 3.23, 23.929], [7.422, 10.22, 23.965], [6.274, 1.474, 23.551], [9.036, 10.324, 20.212], [3.61, 6.727, 22.452], [8.046, 3.323, 18.528], [8.856, 10.225, 22.431], [2.166, 3.223, 23.976], [1.587, 4.643, 18.961], [0.617, 4.71, 15.215], [4.348, 1.678, 18.223], [6.275, 4.975, 23.549], [10.224, 3.225, 23.907], [1.019, 4.973, 23.542], [8.994, 8.445, 18.358], [9.247, 5.128, 18.296], [9.805, 2.09, 18.02], [5.019, 1.482, 21.97], [5.02, 8.476, 21.968], [7.423, 6.725, 23.963], [2.165, 6.726, 23.969], [3.79, 10.223, 20.251], [7.739, 8.475, 22.144], [10.267, 1.479, 21.95], [6.587, 3.294, 20.094], [9.382, 3.271, 20.251], [10.267, 8.479, 21.952], [8.307, 3.426, 16.41], [7.114, 1.499, 18.412], [6.276, 8.473, 23.547], [7.728, 6.703, 18.31], [7.423, 3.226, 23.965], [1.018, 8.476, 23.54], [3.841, 6.609, 20.306], [3.608, 10.228, 22.451], [4.979, 10.228, 23.924], [1.694, 6.826, 13.893], [2.164, 10.226, 23.973], [2.693, 6.456, 18.417], [9.072, 6.733, 20.333], [5.487, 1.558, 19.868], [6.273, 10.15, 19.974], [10.226, 6.726, 23.906], [4.979, 6.727, 23.928], [1.801, 1.876, 19.482], [5.116, 8.374, 19.81], [2.181, 6.434, 16.503], [10.477, 3.077, 16.206], [8.932, 8.758, 14.443], [10.425, 5.191, 19.861], [8.856, 3.226, 22.432], [10.453, 1.392, 19.782], [2.491, 1.478, 22.157], [10.267, 4.974, 21.954], [0.895, 10.014, 19.333], [2.494, 8.479, 22.159], [5.017, 4.98, 21.969], [1.028, 7.025, 19.484], [10.223, 10.231, 23.906], [7.738, 1.475, 22.154], [6.393, 8.401, 18.21], [7.616, 10.001, 18.389], [4.705, 4.952, 10.684], [1.831, 2.681, 16.794], [5.207, 6.784, 13.989], [4.05, 4.921, 18.215], [3.616, 8.288, 18.377], [3.64, 8.477, 12.895], [9.338, 8.151, 12.499], [4.642, 8.915, 10.97], [10.014, 10.157, 12.247], [7.676, 9.907, 16.36], [2.712, 2.493, 13.407], [8.408, 4.365, 12.885], [7.806, 7.134, 16.348], [6.422, 3.635, 15.522], [2.79, 10.374, 18.376], [8.748, 0.879, 13.701], [6.379, 6.686, 19.961], [6.701, 2.472, 10.829], [7.393, 2.765, 13.867], [6.824, 5.279, 14.222]]}, "structure_after_r2SCAN": {"cell_angstrom": [10.5, 10.5, 29.0], "elements": "O O O O O Si Si O O O O O O O Si O O Si O O O Si Si Si Si O O Si O O O Si O Si O O O O O O O Si O O O Si O Si O O Si Si O O Si O Si O O Si Si O O O Si O Si O O Si O Si Hf Hf Hf Hf Hf O O O O Hf O O Hf O Hf Hf Hf O O O O Hf O Hf O O O O O O O O O O O O O O O Hf Hf O Hf O Hf O O O Hf O Hf O O O O Hf O Hf O Hf Hf Hf O O O O O O O O O Hf O O Bi O O O Bi Bi O O Bi Bi O Bi Bi Bi O O O O", "tags": "11101111001111100001111010001011000001101101100001000001001011000110000121212121212221212211122211122221221121121221221211112211111121221221221111111111111111111111", "positions_angstrom": [[2.765, 6.653, 11.276], [2.664, 9.931, 10.268], [6.464, 8.641, 14.331], [6.349, 4.383, 5.506], [6.823, 9.082, 8.902], [2.01, 5.781, 14.932], [3.099, 5.072, 10.994], [2.314, 4.586, 9.68], [3.03, 7.819, 5.858], [0.044, 4.913, 8.236], [0.325, 0.133, 9.794], [7.568, 9.068, 11.538], [8.996, 2.322, 11.898], [7.414, 5.111, 11.148], [2.338, 7.684, 12.463], [4.617, 9.996, 6.026], [5.6, 1.878, 5.512], [1.66, 4.864, 8.292], [2.139, 3.711, 7.26], [4.648, 2.63, 12.574], [8.155, 0.61, 9.883], [5.235, 1.938, 11.25], [2.556, 9.893, 8.646], [7.954, 4.515, 5.77], [6.079, 5.894, 10.71], [3.749, 8.804, 8.207], [10.024, 2.492, 7.192], [2.183, 3.877, 5.639], [4.282, 2.214, 9.941], [4.959, 3.397, 7.585], [1.234, 8.703, 11.83], [8.2, 2.107, 10.498], [3.728, 3.622, 5.209], [8.817, 10.15, 5.906], [9.662, 0.844, 5.174], [1.021, 2.878, 5.044], [1.15, 9.013, 8.205], [10.327, 2.039, 14.522], [6.356, 6.598, 9.228], [2.187, 6.271, 7.697], [3.33, 4.925, 14.591], [7.76, 8.729, 15.317], [5.723, 0.973, 7.985], [9.235, 8.643, 9.633], [1.81, 1.079, 12.059], [6.803, 7.678, 8.057], [1.872, 5.429, 5.231], [10.202, 9.527, 8.688], [5.679, 7.827, 6.888], [5.766, 7.028, 11.863], [5.149, 3.364, 5.958], [10.038, 2.383, 5.564], [9.385, 9.998, 7.407], [8.171, 4.303, 7.385], [5.798, 0.552, 6.402], [3.087, 0.889, 8.061], [9.48, 3.697, 8.134], [8.848, 3.365, 5.024], [2.364, 4.204, 12.106], [4.233, 8.568, 6.693], [7.886, 9.537, 10.05], [9.006, 3.1, 9.525], [7.244, 10.468, 6.023], [8.555, 5.945, 5.253], [9.135, 7.288, 5.973], [5.43, 0.359, 11.525], [4.424, 1.929, 8.377], [8.223, 7.359, 7.332], [0.26, 7.228, 6.15], [1.817, 6.752, 6.186], [8.934, 8.699, 5.171], [1.08, 10.38, 11.293], [1.172, 1.784, 23.276], [5.46, 5.224, 19.574], [3.766, 3.535, 22.191], [10.372, 8.798, 19.598], [9.015, 7.034, 22.168], [4.132, 3.552, 20.047], [2.65, 5.283, 21.896], [6.829, 5.16, 17.912], [7.895, 5.285, 21.883], [3.025, 3.46, 18.127], [5.137, 3.539, 23.665], [7.579, 10.529, 23.701], [6.431, 1.783, 23.287], [9.19, 10.617, 19.952], [3.767, 7.036, 22.188], [8.166, 3.595, 18.328], [9.013, 10.534, 22.167], [2.324, 3.532, 23.712], [1.747, 4.93, 18.76], [0.627, 4.901, 15.03], [4.47, 1.979, 17.938], [6.432, 5.284, 23.285], [10.382, 3.534, 23.643], [1.176, 5.282, 23.278], [9.141, 8.734, 18.084], [9.383, 5.389, 18.053], [9.891, 2.304, 17.807], [5.177, 1.791, 21.706], [5.177, 8.785, 21.704], [7.58, 7.035, 23.699], [2.322, 7.035, 23.705], [3.94, 10.542, 19.956], [7.896, 8.784, 21.88], [10.424, 1.788, 21.686], [6.72, 3.571, 19.873], [9.537, 3.562, 20.002], [10.424, 8.788, 21.688], [8.382, 3.669, 16.21], [7.201, 1.788, 18.144], [6.433, 8.782, 23.283], [7.87, 6.976, 18.114], [7.58, 3.536, 23.701], [1.176, 8.786, 23.276], [3.978, 6.908, 20.043], [3.765, 10.538, 22.188], [5.136, 10.538, 23.66], [1.711, 6.931, 13.734], [2.321, 10.535, 23.709], [2.827, 6.747, 18.181], [9.209, 7.038, 20.063], [5.604, 1.842, 19.598], [6.426, 10.45, 19.739], [10.383, 7.036, 23.642], [5.136, 7.036, 23.664], [1.956, 2.146, 19.213], [5.246, 8.683, 19.544], [2.219, 6.65, 16.307], [10.517, 3.26, 16.004], [9.089, 8.899, 14.353], [10.567, 5.49, 19.603], [9.013, 3.535, 22.168], [10.616, 1.672, 19.552], [2.648, 1.787, 21.893], [10.424, 5.283, 21.69], [1.053, 10.3, 19.06], [2.651, 8.788, 21.895], [5.174, 5.289, 21.705], [1.15, 7.314, 19.215], [10.38, 10.54, 23.642], [7.895, 1.784, 21.89], [6.535, 8.704, 17.983], [7.76, 10.298, 18.158], [4.704, 5.003, 10.676], [1.9, 2.922, 16.573], [5.272, 6.97, 13.985], [4.191, 5.216, 17.939], [3.746, 8.581, 18.099], [3.678, 8.548, 12.814], [9.409, 8.257, 12.412], [4.703, 9.029, 10.941], [10.047, 10.269, 12.183], [7.767, 10.161, 16.124], [2.693, 2.634, 13.371], [8.444, 4.43, 12.839], [7.847, 7.35, 16.16], [6.427, 3.79, 15.42], [2.923, 10.685, 18.073], [8.759, 0.971, 13.65], [6.508, 6.984, 19.723], [6.673, 2.537, 10.768], [7.354, 2.859, 13.777], [6.836, 5.412, 14.122]]}, "run_times": ["melt and quench of 2 cells with the learned potential PET-MAD, 64 runs (164 atoms): 2,056 to 6,137 s each on 4 vCPUs (AMD EPYC, Intel Xeon).", "r²SCAN relaxation, 128 runs (164 atoms): 102 to 1,683 s each on 16 vCPUs (AMD EPYC, Intel Xeon).", "HSE06 single point, 4 runs (164 atoms): 392 to 1,036 s each on 16 vCPUs (AMD EPYC, Intel Xeon)."]}